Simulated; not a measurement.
{"formula": "Ba3Rh7Zn2", "space_group": "R-3m", "property": "optical response and colour of a metal", "method": {"name": "r²SCAN", "program": "dft", "known_error": "In our tests on 21 metals, its reflectance near 633 nm missed the measured one by 4 percentage points in the median, but by 19 to 28 in copper, TiN and AuAl₂, and in an earlier test by 38 in VN."}, "notes": ["The spectrum is that of independent particles, without local fields or spin–orbit coupling. The free electrons' damping isn't calculated, but taken as 0.1 eV. The transitions between bands are smeared by 0.1 eV, and their lifetimes, which would smooth peaks and dips, are left out.", "A reflectance is a flat surface's at normal incidence, and the colour is that of its mirror reflection in daylight. They and ε are means over polarisations. The film is free-standing and has that mean ε, and the sunlight is AM1.5G. The sphere is far smaller than the wavelength, and a value for a range is a mean over photon energy.", "The lowest plasmon is taken as the first energy at which ε₁ rises through zero with an ε₂ under 2, or under 5 if that zero is sharp. The strongest peak of energy loss can lie far higher. Over 8 eV ε₁ often grazes zero, so the plasmon can be many eV wide, and another zero could have counted. Its energy hasn't been tested against measurement."], "structure": {"cell": {"a": 5.589, "c": 25.333}, "sites": [["Ba", "3a", 0, 0, 0], ["Ba", "6c", 0, 0, 0.1394], ["Rh", "3b", 0, 0, 0.5], ["Rh", "18h", 0.1652, 0.8348, 0.253], ["Zn", "6c", 0, 0, 0.3348]], "relaxed_in": "r²SCAN", "starting_structure": "a calculated one from the Alexandria database"}, "values": {"unscreened_plasma_energy_of_free_electrons_eV": 2.92, "least_unscreened_plasma_energy_over_polarisations_eV": 1.61, "polarisation_of_plasmon_and_onset": "across c", "lowest_plasmon_eV": 11.16, "interband_onset_eV": null, "reflectance_percent": {"450 nm": 53, "550 nm": 56, "633 nm": 60, "650 nm": 60}, "permittivity_at_633_nm": {"ε1": -5.5, "ε2": 22}, "interband_ε2": {"0.5 eV": 69, "0.75 eV": 55, "1 eV": 47, "1.25 eV": 35, "1.5 eV": 31, "2 eV": 22, "3 eV": 12, "5 eV": 6.6}, "plasmonic_quality_−ε1/ε2_at_633_nm": 0.24, "colour_CIELAB": {"L*": 80, "a*": 1, "b*": 4, "C*": 4}, "sunlight_absorbed_by_an_opaque_piece_percent": 39, "daylight_through_a_10_nm_film_percent": 24, "width_of_hyperbolic_range_eV": 0.0, "absorption_of_a_small_sphere_in_water_um2_per_um3": {"400 to 700 nm": 17, "700 to 1350 nm": 4.5}, "mean_interband_ε2_from_800_to_2500_nm": 46}, "ground_state": {"method": "r²SCAN", "program": "dft", "energy_above_hull_meV_per_atom": 23, "magnetic_order": "none"}, "notes_on_the_results": {"notes": ["The free electrons' plasma energy is 2.92 eV (3.4 across c and 1.6 along c). The plasmon is given for light polarised across c, where the crystal conducts best. That polarisation's ε₁ first rises through zero at 8.08 eV, but with an ε₂ of 2.8 that is too damped to count as a plasmon. With such a loss a zero counts only if its width is under a fifth of its energy, and this one's width is 4.40 eV. The lowest zero that is sharp, or has little loss, is the plasmon at 11.16 eV.", "For light polarised across c, the ε₂ of the transitions between bands is already over 1 at 0.3 eV, the lowest energy that is looked at, so no onset is given. A clear window, in which it stays under 1 just above the plasmon, is looked for only where the plasmon lies under 5 eV.", "At 633 nm, depending on the polarisation, it reflects 57% across c and 65% along c, a contrast of 7 points by the unrounded values.", "The absorption of a small sphere of it in water has no strong, clear peak between 0.5 and 5 eV, but rises to 79 μm² per μm³ by 5 eV. The sphere's plasmon needs ε₁ near −3.5 and a small ε₂.", "From 0.3 eV, the lowest energy that is looked at, to 1.11 eV, ε₁ is negative for one polarisation and positive for another. But to count as hyperbolic it has to be larger in size than ε₂ in both, and no such range is 0.05 eV wide. Within that stretch it comes nearest at 0.36 eV, where ε is −58 + 120i across c and 32 + 65i along c."]}, "run_times": {"this_property": ["r²SCAN single point with independent-particle optics (12 atoms, 256 k-points, 205 bands, k·p interpolation between the k-points): 4.8 min on 4 vCPUs (Intel Xeon)."]}}